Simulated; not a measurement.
{"step": "Ru(acac)* → Ru(CH3C(O)CHC(CH2)O)* + H*", "abbreviations": {"acac": "acetylacetonate, C5H7O2"}, "face": "RuAl(110)", "about": "Part of a network of reactions for the thermal atomic layer deposition of RuAl on itself. The slab was cut from the crystal at rev-vdW-DF2's lattice (a = 2.993 Å), and is 6.3 Å thick, with its lowest 50% of atoms held and Al and Ru outermost. In rev-vdW-DF2 its surface energy is 42% above that of the lowest face that was tried, (100), at chemical potentials midway between those of the film's equilibria with its two neighbouring solids. In rev-vdW-DF2's tests of this slab with Cl, CO and an adatom, a finer k-mesh than the energies' moved an energy of adsorption by up to 0.007 eV (0.4%), a wider cell (where the site was the same) by 0.01 eV (0.6%), and more held layers by 0.05 eV (2.7%), where the percentages are of those energies' mean size. The clean slab has no moment in rev-vdW-DF2, but r²SCAN+rVV10 has a magnetic state that is 1 meV an atom lower, which isn't used.", "method": "Plane-wave PAW DFT in our DFT code. rev-vdW-DF2 made the structures and vibrations, from starts that learned potentials proposed, and r²SCAN+rVV10, optB88-vdW and RPBE are single points on those structures. optB88-vdW is close kin to rev-vdW-DF2, so their agreement shows little, and RPBE has no dispersion, so it binds large fragments too weakly. A star marks what is adsorbed. Each fragment is alone in its cell on a clean face, where a film that grows is crowded and rough. Energies are electronic, with no zero-point energy unless they say so. The slab is Al32Ru32, with its lowest 32 atoms held, in a cell of 1.01 nm² by 25 Å, with a dipole correction. Its k-mesh is 2×2 shifted for structures and 3×3 for energies, which are extrapolated from a Gaussian smearing of 0.2 eV. Each energy had a search for lower electronic states. rev-vdW-DF2's also tested for a magnet, and the other methods have spin only where it found one. Wavenumbers are with the slab held still, so by the reduced mass the stretch of a bond to one of its atoms is too low, by up to about half where that atom is much the lighter. Reactants and products are each at their lowest found, and apart, from runs that aren't among those timed here. Atoms count as bonded within 1.22 times the sum of their covalent radii plus 0.1 Å, and hollows of different stacking aren't told apart.", "search": "The learned potential PET-MAD began 18 scans and 40 guesses with the bonds half made, and refined the lowest, which it also tried at 24 other places. Another learned potential climbed from 32 copies of the lowest tops. DFT tried 4 of the lowest paths, and a lower one may exist. Moves between sites and conformers are taken to be faster than the step. One calculator jumped between all these structures, which is the likely cause of any warning on its trajectory's energy.", "known_errors": ["Against 15 barriers of small molecules on Ru, Rh, Ir and NiAl, derived from measurements (three are those of functionals that match molecular beams, one of them RPBE), the mean absolute error was 0.41 eV (46% of the mean size) in rev-vdW-DF2, 0.50 (55%) in r²SCAN+rVV10, 0.35 (39%) in optB88-vdW and 0.16 (18%) in RPBE. On average rev-vdW-DF2 put the 7 from the gas 0.56 eV (77%) too low, the 5 splittings on the surface 0.29 eV (31%) too low and the 3 recombinations 0.28 eV (22%) too high. In rev-vdW-DF2, 29 differences between them of over 0.2 eV (0.87 on average) were 58% off, and 86% had the right sign. So rev-vdW-DF2 missed our pass mark (0.2 eV and 25%, with differences under 50% off and 85% right in sign). RPBE met it. Trends between faces are barely tested. No measured case had a halogen, a precursor or a large ligand, or was on Mo or a silicide.", "In all 26 whole reactions that were checked against tabulated enthalpies (of metal halides, carbonyls and RuO₄), all four methods put the way from the gaseous precursor to the film too far uphill, by a mean 1.6 to 1.9 eV a molecule (47% to 57% of the mean size). Their spread doesn't show this error, and how it's shared among the steps is unknown.", "A random 162 steps were searched again on PET-MAD alone, about three times as hard and from another seed. In rev-vdW-DF2 its top was over 0.1 eV lower (about 14% of a typical barrier) in 24, and that much higher in 11. Only 10 of the lower ones were converged saddles that lead to the products, and those were at most 0.5 eV lower.", "As a test of the program alone, VASP made r²SCAN+rVV10 single points on the same structures for 1099 steps of smaller fragments without spin. Its barriers differed from our DFT code's by a mean 0.004 eV (0.6% of their mean size), and by at most 0.03."], "outcome": "The top is a saddle that was converged on DFT's forces, with a negative curvature along its mode. DFT relaxations from its two sides gave the structures before and after it. Those could stop at 0.05 eV/Å, so either may be a shelf and no true minimum.", "top_above_the_reactants_eV": {"rev-vdW-DF2": 0.27, "r²SCAN+rVV10": 0.17, "optB88-vdW": 0.36, "RPBE": 0.46, "range": "0.29 eV, 92% of their mean size (0.19 eV without RPBE)"}, "reaction_energy_eV": {"rev-vdW-DF2": -0.5, "r²SCAN+rVV10": -0.69, "optB88-vdW": -0.34, "RPBE": -0.29, "range": "0.40 eV, 88% of their mean size (0.35 eV without RPBE)", "signs": "agree"}, "rates": {"about": "By transition-state theory, at kT/h over the highest in free energy of the top and the two sides, with no tunnelling, diffusion or count of equivalent paths. Where two fragments meet, a constant is per site, and is to be multiplied by both coverages. The adsorbate's atoms vibrate harmonically on a rigid slab, with imaginary modes and those under 50 cm⁻¹ raised to that, which understates the entropy of what is loosely bound.", "°C": [200, 300, 400], "forward": {"rev-vdW-DF2_zero_point_change_to_the_top_eV": -0.16, "rev-vdW-DF2_prefactor_over_the_top_at_300_°C_per_s": "1.7e+12", "log10_rate_constant_per_s": {"rev-vdW-DF2": [11.1, 11.3, 11.5], "r²SCAN+rVV10": [12.1, 12.1, 12.2], "optB88-vdW": [10.1, 10.5, 10.8], "RPBE": [9.0, 9.6, 10.0], "range": [3.1, 2.5, 2.2], "range_without_RPBE": [2.0, 1.6, 1.4]}}, "backward": {"rev-vdW-DF2_zero_point_change_to_the_top_eV": -0.01, "rev-vdW-DF2_prefactor_over_the_top_at_300_°C_per_s": "2.1e+13", "log10_rate_constant_per_s": {"rev-vdW-DF2": [5.2, 6.6, 7.7], "r²SCAN+rVV10": [4.2, 5.8, 7.0], "optB88-vdW": [5.9, 7.2, 8.2], "RPBE": [5.4, 6.8, 7.8], "range": [1.7, 1.4, 1.2], "range_without_RPBE": [1.7, 1.4, 1.2]}}}, "in_rev-vdW-DF2": {"apart": {"Ru(acac)*": "Ru to 2 Al and 2 Ru; C to 1 Ru (×2); O to 2 Al and 1 Ru", "Ru(CH3C(O)CHC(CH2)O)*": "Ru to 1 Al and 2 Ru; C to 2 Ru; C to 1 Ru (×3); O to 1 Al and 1 Ru", "H*": "H to 2 Ru"}, "along_the_path": {"before": {"eV_against_the_top_on_the_structures_mesh": -0.05, "parting_C2–H4_Å": 1.22, "bonded": "Ru to 2 Al and 2 Ru; C to 1 Ru (×4); H to 1 Ru; O to 1 Al"}, "top": {"eV_against_the_top_on_the_structures_mesh": 0.0, "parting_C2–H4_Å": 1.44, "bonded": "Ru to 2 Al and 2 Ru; C to 1 Ru (×4); H to 1 Ru; O to 1 Al"}, "after": {"eV_against_the_top_on_the_structures_mesh": -0.59, "parting_C2–H4_Å": 2.42, "bonded": "Ru to 2 Al and 2 Ru; C to 1 Ru (×2); H to 1 Al and 2 Ru; C to 1 Al and 1 Ru; H to 1 Ru; O to 1 Al"}}, "at_the_top": {"bonds_to_the_slab_Å": {"Ru1–Ru(s)": [2.34, 2.37], "Ru1–Al(s)": [2.44, 3.1], "C2–Ru(s)": [2.3], "H4–Ru(s)": [1.69], "C6–Ru(s)": [2.43], "C8–Ru(s)": [2.23], "C10–Ru(s)": [2.27], "O15–Al(s)": [1.85]}, "own_bonds_Å": {"C2–C6": 1.46, "Ru1–O7": 1.95, "C6–O7": 1.35, "C6–C8": 1.48, "C8–C10": 1.43, "C10–C11": 1.51, "C10–O15": 1.36}, "bader_charge_e": -1.41, "bader_charges_e": {"Ru1": -0.07, "C2": -0.1, "C6": 0.52, "O7": -1.05, "C8": -0.1, "C10": 0.52, "C11": 0.02, "O15": -1.28}, "work_function_eV": {"clean": 4.91, "with_it": 4.27}, "d_band_centre_of_the_bonded_atoms_when_clean_eV": -0.83, "largest_move_of_a_slab_atom_Å": 0.33, "wavenumbers_cm-1": "727i 80 96 112 136 182 187 197 212 261 306 318 347 351 384 407 437 489 543 607 620 788 857 867 881 957 981 1043 1090 1112 1203 1243 1265 1326 1361 1406 1410 1430 1772 2557 2922 2996 3023 3033 3071", "structure_Å": "Ru1 0.00 0.00 1.63; C2 2.11 -3.42 2.60; H3 3.02 -3.89 2.97; H4 1.67 -4.36 1.60; H5 1.23 -3.67 3.20; C6 2.19 -2.00 2.30; O7 1.12 -1.25 2.63; C8 3.53 -1.37 2.22; H9 4.33 -1.99 2.63; C10 3.84 0.02 2.11; C11 5.13 0.54 2.70; H12 5.89 -0.23 2.85; H13 5.58 1.37 2.07; H14 4.90 1.05 3.65; O15 2.89 0.97 1.94; Al(s) -2.20 1.54 0.09; Al(s) 1.37 -0.99 -0.13; Ru(s) -1.35 -0.95 -0.04; Ru(s) 0.39 1.60 -0.06; Ru(s) 2.14 -3.38 0.30; Ru(s) 3.97 -0.98 0.07; Al(s) 2.99 1.55 0.19"}}, "run_times": ["a search for a fragment's poses with the learned potential PET-MAD (79 atoms): 822 s on 16 vCPUs (Intel Xeon).", "a search for a step's saddles with the learned potential PET-MAD (79 atoms): 1,424 s on 16 vCPUs (Intel Xeon).", "rev-vdW-DF2 search for a saddle and its ends in our DFT code, with the learned potential PET-MAD choosing the steps, 2 runs (79 atoms): 316 to 859 s each on 16 vCPUs (AMD EPYC, Intel Xeon).", "rev-vdW-DF2 relaxation of a slab in our DFT code (64 atoms): 22 s on 16 vCPUs (AMD EPYC).", "rev-vdW-DF2 single point on a slab in our DFT code, with a search for lower electronic states, 3 runs (64 to 79 atoms): 15 to 615 s each on 16 vCPUs (AMD EPYC, Intel Xeon).", "r²SCAN+rVV10 single point on a slab in our DFT code, with a search for lower electronic states, 2 runs (64 to 79 atoms): 163 to 202 s each on 16 vCPUs (AMD EPYC, Intel Xeon).", "optB88-vdW single point on a slab in our DFT code, with a search for lower electronic states, 2 runs (64 to 79 atoms): 29 to 54 s each on 16 vCPUs (AMD EPYC).", "RPBE single point on a slab in our DFT code, with a search for lower electronic states, 2 runs (64 to 79 atoms): 24 to 32 s each on 16 vCPUs (AMD EPYC).", "searches for saddles and their ends with a learned potential, and not DFT (79 atoms): 21 s on one shared H100.", "rev-vdW-DF2 force constants of an adsorbate by finite differences in our DFT code, 3 runs (79 atoms): 260 to 634 s each on 16 vCPUs (AMD EPYC, Intel Xeon)."]}